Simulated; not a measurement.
{"formula": "La3Rh3Bi4", "space_group": "I-43d", "property": "relaxed structure and formation energy", "method": {"name": "r²SCAN+rVV10", "program": "our DFT code"}, "notes": ["A learned potential took the relaxation's first steps, and DFT finished it. No distortion of lower symmetry was looked for, except any that an order of spins or orbitals brings, so the crystal may be unstable against one.", "The hull is built from a list of measured and predicted phases of these elements, in the same method. Most of those were relaxed by a learned potential and then loosely by DFT, which in a few left the potential's cell as it was.", "In our tests the cohesive energies of 22 transition metals missed by 0.4 eV per atom on average, and a compound carries its elements' errors in proportion.", "Without spin–orbit coupling, which lowers free atoms of Tl, Pb, Bi and Po, the cohesive energy is too high.", "The states at the Fermi level are averaged over about 0.1 eV.", "The formation energy is relative to double hcp La, fcc Rh and rhombohedral Bi.", "Our list of phases has no other structure of this formula, so none was compared."], "values": {"formation_energy_eV_per_atom": -0.815, "energy_above_hull_meV_per_atom": 22, "cohesive_energy_eV_per_atom": 4.85, "band_gap_eV": 0.0, "states_at_fermi_level_per_eV_per_atom": 0.73, "unenhanced_sommerfeld_coefficient_mJ_per_K2_per_mol_of_atoms": 1.72, "density_g_per_cm3": 10.13, "volume_Å3_per_atom": 25.6, "magnetic_order": "none", "formation_energy_with_spin_orbit_eV_per_atom": -0.799, "band_gap_with_spin_orbit_eV": 0.0, "states_at_fermi_level_with_spin_orbit_per_eV_per_atom": 0.79, "dimensions_of_bonding": 3, "is_polar": false, "nearest_neighbours_Å": {"Rh–Bi": 2.8, "La–Rh": 3.09}, "neighbours": {"La": "4 Rh at 3.09 Å and 8 Bi (4 at 3.44 and 4 at 3.54 Å)", "Rh": "4 Bi at 2.80 Å and 4 La at 3.09 Å", "Bi": "3 Rh at 2.80 Å and 6 La (3 at 3.44 and 3 at 3.54 Å)"}, "shortest_distances_of_other_pairs_Å": {"Bi–Bi": 3.8}, "lowest_mixture_of_other_formulas": [{"formula": "La4Rh7Bi6", "space_group": "Im-3m", "share_of_atoms": 0.68, "formation_energy_eV_per_atom": -0.681, "structure_is_from": "Alexandria"}, {"formula": "LaBi", "space_group": "Fm-3m", "share_of_atoms": 0.28, "formation_energy_eV_per_atom": -1.305, "structure_is_from": "the Materials Project"}, {"formula": "RhBi", "space_group": "P6_3/mmc", "share_of_atoms": 0.04, "formation_energy_eV_per_atom": -0.202, "structure_is_from": "the Materials Project"}], "energy_above_that_mixture_meV_per_atom": 22}, "structure": {"cell": {"a": 10.079}, "sites": [["La", "12a", 0.375, 0, 0.25], ["Rh", "12b", 0.875, 0, 0.25], ["Bi", "16c", 0.0791, 0.0791, 0.0791]], "relaxed_in": "r²SCAN+rVV10", "before_relaxation": {"source": "a calculated one from the Alexandria database", "space_group": "I-43d", "cell": {"a": 10.161}, "sites": [["La", "12a", 0.375, 0, 0.25], ["Rh", "12b", 0.875, 0, 0.25], ["Bi", "16c", 0.0803, 0.0803, 0.0803]]}}, "notes_on_the_results": {"notes": ["The values with spin–orbit coupling rest on a further run, with no atom moved. All the others leave it out. In our tests on six compounds, our DFT code and VASP differed by 0.01 eV per atom on average in the coupling's effect on the formation energy. The coupling's change in the states at the Fermi level is only rough, above all near a band's edge, since its tetrahedra aren't corrected for the bands' curvature.", "The relaxed crystal is itself among the listed phases, one from Alexandria.", "No lower state came from starting with parallel or opposed spins."], "on_the_method": {"known_error": "On compounds with a large volume per atom in our tests, it missed measured formation enthalpies by 0.06 eV per atom and volumes by 1.7% on average. Its competing phases and elements may have used any of our builds. Put on one zero, their energies agreed within 0.13 meV per atom in nine of ten, but about one magnetic run in fifty ended in another state."}}, "run_times": {"relaxation_and_ground_state": ["The learned potential PET-MAD, first guess at the structure, which DFT may not use (20 atoms): 11 s on 4 vCPUs (Intel Xeon).", "Our DFT code, r²SCAN+rVV10 single point, 2 runs (20 atoms): 21 s (4×4×4 k-mesh, light settings) and 26 s (3×3×3 k-mesh, spin-polarised) on 4 vCPUs (Intel Xeon).", "Our DFT code, r²SCAN+rVV10 single point, 8 runs: from 8 s (20 atoms, 4×4×4 k-mesh, spin-polarised, light settings) to 31 s (40 atoms, 32 k-points, spin-polarised, light settings) on 16 vCPUs (AMD EPYC), summing to 2.1 min.", "Our DFT code, r²SCAN+rVV10 relaxation (20 atoms, 5×5×5 k-mesh, 5 steps): 15 s on 16 vCPUs (AMD EPYC).", "Our DFT code, r²SCAN+rVV10 single point with band energies, 2 runs (20 atoms, 5×5×5 k-mesh, bands at 29 k-points): 14 to 47 s each on 16 vCPUs.", "Our DFT code, r²SCAN+rVV10 single point with density of states (20 atoms, 32 k-points, 256-point k-mesh for the density of states): 15 s on 16 vCPUs (AMD EPYC).", "Our DFT code, r²SCAN+rVV10+SOC single point with density of states (20 atoms, 32 k-points, 256-point k-mesh for the density of states): 54 s on 16 vCPUs (AMD EPYC).", "Together these used 76 vCPU-minutes."]}}